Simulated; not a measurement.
{"formula": "Rh2GeP", "space_group": "P2_1/c", "property": "plasma frequency and Fermi velocity", "method": {"name": "r²SCAN", "program": "The DFT code and BoltzTraP2 26.3.1", "known_error": "In our tests on 28 metals, its plasma frequencies missed the measured ones by 13% in the median and were mostly too high, most of all in the magnets Fe and FeSn, at 1.7 and 2.6 times the measured."}, "notes": ["BoltzTraP2 interpolated the bands from 654 irreducible k-points. The sums over the Fermi surface are at 300 K, without spin–orbit coupling. The plasma frequency is Drude's, unscreened. All electrons are taken to have one mean free path λ, which isn't calculated. Correlations that make electrons heavier are left out."], "structure": {"cell": {"a": 6.994, "b": 6.052, "c": 5.456, "beta": 89.95}, "sites": [["Rh", "4e", 0.1062, 0.2055, 0.5025], ["Rh", "4e", 0.3506, 0.6996, 0.9982], ["Ge", "4e", 0.3811, 0.0921, 0.1925], ["P", "4e", 0.1277, 0.5688, 0.3109]], "relaxed_in": "r²SCAN", "starting_structure": "a calculated one from the Alexandria database"}, "values": {"plasma_frequency_eV": 2.79, "rms_fermi_velocity_1e5_m_per_s": 5.45, "resistivity_times_mean_free_path_1e-16_ohm_m2": 36.3, "lowest_plasma_frequency_eV": 2.03, "highest_plasma_frequency_eV": 3.62, "resistivity_times_mean_free_path_along_best_axis_1e-16_ohm_m2": 23.2, "resistivity_times_mean_free_path_along_worst_axis_1e-16_ohm_m2": 65.9}, "ground_state": {"method": "r²SCAN", "program": "dft", "energy_above_hull_meV_per_atom": 0, "magnetic_order": "none"}, "notes_on_the_results": {"notes": ["The plasma frequency is 3.62 eV along a, 2.47 along b and 2.03 along c, with a root mean square of 2.79. On their own k-mesh, these sums have 0.14 states per eV and atom at the Fermi level.", "The resistivity times λ is 23.2 × 10⁻¹⁶ Ω m² along a, 40.9 along b and 65.9 normal to the ab plane, with a harmonic mean of 36.3."]}, "run_times": {"this_property": ["r²SCAN single point with band energies, 5 runs (16 atoms, 200 k-points): from 12 s (bands at 98 k-points) to 33 s (bands at 654 k-points) on 16 vCPUs (AMD EPYC), summing to 2.0 min.", "BoltzTraP2, band interpolation and Boltzmann transport, 3 runs (16 atoms, 5 bands): from 3 s (98 irreducible k-points) to 3 s (654 irreducible k-points) on 4 vCPUs (AMD EPYC), summing to 9 s.", "Together these used 33 vCPU-minutes."]}}